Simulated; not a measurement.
{"formula": "Mn3Al10", "space_group": "P6_3/mmc", "property": "altermagnetism and spin splitting", "method": {"name": "r²SCAN", "program": "dft", "known_error": "Its classing of a given order agreed with a second analysis for all 137 antiferromagnets in our tests, so it is as sure as the calculated order and structure."}, "notes": ["The remaining notes are on the crystal's structure and ground state.", "r²SCAN can give a metal moments that are too large, or that the real one lacks, and can choose the wrong order."], "values": {"is_altermagnet": false, "largest_spin_moment_within_a_sphere_μB": 2.35, "best_other_order_less_best_altermagnet_meV_per_magnetic_atom": -112}, "structure": {"cell": {"a": 7.517, "c": 7.863}, "sites": [["Mn", "6h", 0.1173, 0.2346, 0.25], ["Al", "2a", 0, 0, 0], ["Al", "6h", 0.4574, 0.9148, 0.25], ["Al", "12k", 0.2041, 0.4082, 0.5632]], "relaxed_in": "r²SCAN", "starting_structure": "a calculated one from the Materials Project"}, "ground_state": {"method": "r²SCAN", "program": "dft", "energy_above_hull_meV_per_atom": 0, "magnetic_order": "antiferromagnetic"}, "notes_on_the_results": {"notes": ["In the calculated order, spins are parallel out to 2.65 Å, and opposed in all of the Mn–Mn pairs at 4.22 Å and in none at 4.87 Å. The real crystal's pattern can be another.", "It isn't an altermagnet, since an inversion takes one spin's atoms to the other's, which makes the two spins' bands the same at every k-point. Of the orders that were searched, the best altermagnet lies 112 meV per Mn higher. That compares the best order of each sort on the structure and k-points of the search's rougher runs, and so leaves out what each gains by relaxing."]}}